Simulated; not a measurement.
{"formula": "RbC8", "space_group": "Fddd", "property": "relaxed structure and ground state", "method": {"name": "rev-vdW-DF2", "program": "VASP 6.6.1", "in_general": "The crystal is relaxed with density functional theory in VASP, a plane-wave PAW code, using rev-vdW-DF2, a nonlocal van der Waals functional, with spin. DFT starts from a learned potential's guess (PET-MAD or PET-OMat) where that lies near the starting structure, and from the starting structure too where the guess goes far. A few collinear magnetic orders are tried wherever a moment survives, and the relaxation keeps the starting symmetry unless such an order lowers it. All this is at 0 K, for perfectly ordered crystals, without zero-point energy, spin–orbit coupling or a Hubbard U. VASP gives the energies, forces and stresses, and our own optimiser moves the atoms and the cell, with the stress corrected for the finite cutoff."}, "structure": {"origin_choice": 2, "cell": {"a": 4.964, "b": 8.598, "c": 22.531}, "sites": [["Rb", "8a", 0.125, 0.125, 0.125], ["C", "32h", 0.1251, 0.2917, 0], ["C", "32h", 0.125, 0.2917, 0.5012]], "relaxed_in": "rev-vdW-DF2", "starting_structure": "a calculated one from the Alexandria database", "before_relaxation": {"space_group": "Fddd", "origin_choice": 2, "cell": {"a": 4.96, "b": 8.593, "c": 22.802}, "sites": [["Rb", "8a", 0.125, 0.125, 0.125], ["C", "32h", 0.125, 0.2916, 0], ["C", "32h", 0.1249, 0.2917, 0.501]]}}, "values": {"volume_Å3_per_atom": 13.36, "density_g_per_cm3": 2.51, "formation_energy_eV_per_atom": -0.046, "band_gap_eV": 0.0, "magnetic_order": "none"}, "notes_on_the_results": {"notes": ["Relaxed RbC₈: space group Fddd, 18 atoms in the primitive cell, 13.36 Å³ per atom, 2.51 g/cm³", "Neighbours: Rb has 12 C (8 at 3.16 and 4 at 3.18 Å). C1 has 3 C at 1.43 Å and 2 Rb at 3.16 Å. C2 has 3 C at 1.43 Å and 1 Rb at 3.18 Å.", "Formation energy: −0.046 eV per atom, from bcc Rb (space group Im-3m) and graphite (space group P6_3/mmc).", "Magnetism: no moments survive from a start with parallel spins.", "Band gap (rev-vdW-DF2): none, so it is a metal. The density of states at the Fermi level, averaged over about 0.1 eV, is 0.20 per eV per atom."]}, "run_times": {"this_calculation": ["The learned potential PET-MAD, first guess at the structure, which DFT may not use (18 atoms): 13 s on 4 vCPUs (AMD EPYC).", "VASP, rev-vdW-DF2 single point, 2 runs (18 atoms): 60 s (30 k-points, spin-polarised, light settings) and 2.3 min (225 k-points) on 32 vCPUs.", "The learned potential PET-OMat, finite-difference Hessian to precondition DFT's relaxation, 2 runs (18 atoms): 9 to 10 s each on 4 vCPUs (AMD EPYC).", "VASP, rev-vdW-DF2 relaxation, 2 runs (18 atoms, 4 steps): 3.9 min (96 k-points) and 4.6 min (225 k-points) on 32 vCPUs (AMD EPYC).", "VASP, rev-vdW-DF2 single point with band energies (18 atoms, 225 k-points, bands at 110 k-points): 6.1 min on 32 vCPUs (AMD EPYC).", "Together these used 9.6 vCPU-hours."]}}